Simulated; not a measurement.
{"formula": "Ba2TeF2", "space_group": "I4/mmm", "property": "spin–orbit splittings at the band edges", "method": {"name": "r²SCAN with spin–orbit coupling", "program": "dft", "known_error": "In our tests on 11 semiconductors with no atom heavier than tellurium, r²SCAN's split-off energies were typically 5% under the measured ones (in Carrier and Wei, arXiv:cond-mat/0403409), while its gaps are usually too narrow, and its spin splittings have had only one test against measurement (Sakano et al., arXiv:1205.3005)."}, "notes": ["The bands, and so the gap, were made self-consistent with spin–orbit coupling, with no atom moved.", "The crystal has an inversion, which with time reversal keeps every level twofold, so no band's spins are split.", "Coordinates of k are in the reciprocal axes of the conventional cell.", "The remaining notes are on the crystal's structure and ground state.", "The gap in r²SCAN+rVV10 is typically 20 to 30% too narrow, by our tests.", "With spin–orbit coupling a gap in r²SCAN+rVV10 is usually too narrow, so it needn't be nearer the real one than the gap without."], "values": {"r²SCAN_gap_without_the_coupling_eV": 2.72, "r²SCAN_gap_with_the_coupling_eV": 2.47, "valence_top_at": "Γ", "conduction_bottom_at": "zone-boundary point k = (0, 0, 1)", "valence_spin_splitting_meV": 0, "valence_spin_splitting_coefficient_α_eV_Å": 0, "conduction_spin_splitting_meV": 0, "conduction_spin_splitting_coefficient_α_eV_Å": 0}, "structure": {"cell": {"a": 4.364, "c": 13.847}, "sites": [["Ba", "4e", 0, 0, 0.3568], ["Te", "2a", 0, 0, 0], ["F", "4d", 0, 0.5, 0.25]], "relaxed_in": "r²SCAN+rVV10", "starting_structure": "a calculated one from the Alexandria database"}, "ground_state": {"method": "r²SCAN+rVV10", "program": "dft", "energy_above_hull_meV_per_atom": 0, "magnetic_order": "none"}, "notes_on_the_results": {"notes": ["Without the coupling, the valence edge at Γ has three levels within 1.07 eV. With it, the second pair of levels there lies 420 meV lower than the first, and the third 1.45 eV lower. The closest fit to one threefold level has a split-off energy of 741 meV. That doesn't count as a value, since levels so far apart may be unrelated, and fit by chance.", "Without the coupling, the conduction edge isn't a threefold level that lies clear of the other bands, so it gets no split-off energy."]}, "run_times": {"this_property": ["r²SCAN single point, 2 runs (5 atoms): 5 s (64 k-points) and 7 s (288 k-points) on 4 vCPUs (AMD EPYC).", "r²SCAN single point with band energies, 4 runs (5 atoms, 64 k-points): from 5 s (bands at 13 k-points) to 7 s (bands at 55 k-points) on 4 vCPUs (AMD EPYC), summing to 22 s.", "r²SCAN+SOC single point with band energies (5 atoms, 64 k-points, with a search for the band edges over many further k-points): 8 s on 16 vCPUs (AMD EPYC).", "Together these used 4.4 vCPU-minutes."]}}